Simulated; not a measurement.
{"formula": "CaCrTi(PO4)3", "space_group": "R3c", "property": "piezoelectric response", "method": {"name": "r²SCAN+U (U = 1 eV on Cr and 1.4 eV on Ti), from the Berry phases and stresses of strained cells, the Born charges and the vibrations at Γ, at 0 K, with those charges from Berry phases, and with the electronic permittivity in HSE06, in its magnetic order", "program": "dft", "known_error": "In our tests of r²SCAN on three crystals like wurtzite, d₃₃ was 2 to 20% from the measured one, and a soft crystal's coefficients, or those whose electrons' and atoms' parts largely cancel, can be much further off; none of those tests was on a magnet."}, "notes": ["Perturbation theory here doesn't take r²SCAN with spin, so the electronic permittivity, on which k² and g rest in part, is HSE06's. In our tests HSE06's electronic permittivity was 5% below the measured one in MnO, and 7 to 25% below PBEsol+U's in four oxides.", "The coefficients are the independent ones of one domain, in Voigt's notation, with x along a and y in the plane of a and b. e is for a held strain, and d for a free crystal. Both change sign in the inverted crystal.", "The remaining notes are on the crystal's structure and ground state.", "In our tests on oxides, the gap in r²SCAN with a U missed measured ones by 0.5 eV on average, and was about as often too wide as too narrow.", "r²SCAN+U can choose the wrong magnetic order, or give one to a crystal that really has none."], "structure": {"cell": {"a": 8.529, "c": 21.72}, "sites": [["Ca", "6a", 0, 0, 0.0003], ["Cr", "6a", 0, 0, 0.1437], ["Ti", "6a", 0, 0, 0.352], ["P", "18b", 0.0007, 0.2894, 0.2477], ["O", "18b", 0.017, 0.2014, 0.1898], ["O", "18b", 0.0289, 0.1894, 0.9145], ["O", "18b", 0.1523, 0.4719, 0.9733], ["O", "18b", 0.166, 0.4801, 0.2501]], "relaxed_in": "r²SCAN+U (U = 1 eV on Cr and 1.4 eV on Ti)", "starting_structure": "a calculated one from the Materials Project"}, "values": {"largest_longitudinal_e_C_per_m2": 0.16, "largest_longitudinal_d_pC_per_N": 0.8, "largest_shear_d_pC_per_N": 1.5, "size_of_hydrostatic_d_pC_per_N": 0.9, "largest_longitudinal_g_mV_m_per_N": 9.1, "largest_thickness_coupling_k2_percent": 0.1, "largest_shear_thickness_coupling_k2_percent": 0.1, "largest_clamped_film_e31f_C_per_m2": 0.14, "largest_harvesting_figure_GPa": 0.23, "e_C_per_m2": {"e15": -0.1, "e22": 0.01, "e31": -0.17, "e33": -0.07}, "d_pC_per_N": {"d15": -1.4, "d22": 0.2, "d31": -0.6, "d33": 0.2}, "elastic_constants_GPa": {"C11": 230, "C12": 99.2, "C13": 97.6, "C33": 219, "C44": 69.8, "C14": -6.7}}, "ground_state": {"method": "r²SCAN+U", "program": "dft", "energy_above_hull_meV_per_atom": 0, "magnetic_order": "antiferromagnetic"}, "notes_on_the_results": {"notes": ["The longitudinal e is largest in size along (x, y, z) = (0.00, −0.78, 0.63), at −0.16 C/m². Of that, −0.05 comes from the electrons with the atoms held, and −0.11 from the atoms' shifts, to which the vibration at 328 cm⁻¹ (70% O and 25% Ti, by kinetic energy) gives −0.19.", "A plate's most nearly longitudinal thickness vibration has a coupling k² of up to 0.1%, with the plate's normal along (x, y, z) = (0.00, −0.77, 0.63). Along it, the static permittivity with the cell held is 10.2, and the stiffness against stretching is 224 GPa. A shear thickness vibration's k² is up to 0.1%, with the normal along (x, y, z) = (0.00, 1.00, 0.01). Its motion is along (x, y, z) = (0.00, −0.06, 1.00), with an e of 0.10 C/m² in size and a stiffness at zero field of 69.4 GPa. The static permittivity along that normal is 10.6.", "In a film that its substrate holds in the plane, the transverse coefficient e₃₁,f, which is the charge on its faces for a stretch in the plane, is up to 0.14 C/m² in size, with the film's normal along (x, y, z) = (0.00, 0.10, 1.00). With that normal, e₃₁,f is −0.14 C/m² for a stretch along (x, y, z) = (1.00, 0.00, 0.00), against −0.13 for one across that. Of the −0.14, +0.06 comes from the electrons with the atoms held, and −0.20 from the atoms' shifts, to which the vibration at 971 cm⁻¹ (64% O and 35% P, by kinetic energy) gives −0.29. The harvesting figure e₃₁,f²/ε is up to 0.23 GPa, with the normal along (x, y, z) = (0.00, 0.09, 1.00), where the film's relative permittivity is 9.5.", "In size, the largest longitudinal d is 0.8 pC/N, along (x, y, z) = (0.00, −0.85, 0.52). The largest voltage coefficient g of a plate with electrodes on its faces, which is d over the free crystal's permittivity, both along its normal, is 9.1 mV m/N, along (x, y, z) = (0.00, −0.85, 0.53). The largest shear coefficient of any cut is 1.5 pC/N in size, with the field along a, and the shear in a plane that contains the field. The hydrostatic coefficient, which is the polarisation that an equal pressure on all sides gives, is 0.9 pC/N in size. For a field along the polar axis, in whichever sense gives the larger result, the least of the three principal strain coefficients is −0.2 pC/N. That is no further from zero than its error of 0.8 pC/N, so its sign isn't settled.", "For comparison, the crystal was relaxed again and calculated wholly in PBEsol, with a U of 2.8 eV on Cr. Its volume there is 0.1% smaller. Its gap on the k-mesh is then 2.31 eV. That gives a largest longitudinal e of 0.17 C/m² and d of 0.9 pC/N. That relaxation, and any run in PBEsol with phonons or Berry phases, count in this record's times, but not in its values."]}, "run_times": {"this_property": ["r²SCAN+U finite-difference Γ-point phonons with their ground state (36 atoms, 50 k-points, spin-polarised): 31 min on 16 vCPUs (AMD EPYC).", "r²SCAN+U single point with Berry-phase polarisation, 42 runs (36 atoms, spin-polarised): from 17 s (3×3×3 k-mesh) to 65 s (4×4×4 k-mesh) on 16 vCPUs (AMD EPYC), summing to 33 min.", "HSE06 single point (36 atoms, 2×2×2 k-mesh, spin-polarised): 40 s on 16 vCPUs (AMD EPYC).", "HSE06 DFPT permittivity and Born charges with their ground state (36 atoms, 2×2×2 k-mesh, further k-points of its own for the field's response, spin-polarised): 3.9 min on 32 vCPUs (AMD EPYC).", "PBEsol+U single point (36 atoms, 3×3×3 k-mesh, spin-polarised): 14 s on 16 vCPUs (AMD EPYC).", "PBEsol+U single point (36 atoms, 108 k-points, spin-polarised): 81 s on 4 vCPUs (AMD EPYC 9R45).", "PBEsol+U relaxation (36 atoms, 3×3×3 k-mesh, spin-polarised, 6 steps): 28 s on 16 vCPUs (AMD EPYC).", "PBEsol+U single point with band energies (36 atoms, 108 k-points, bands at 44 k-points, spin-polarised): 6.0 min on 4 vCPUs (Intel Xeon Platinum 8259CL).", "PBEsol+U single point with band energies (36 atoms, 108 k-points, bands at 70 k-points, spin-polarised): 69 s on 16 vCPUs (Intel Xeon).", "PBEsol+U DFPT Γ-point phonons, permittivity and Born charges with their ground state (36 atoms, 50 k-points, further k-points of its own for the field's response, spin-polarised): 4.7 min on 16 vCPUs (AMD EPYC).", "PBEsol+U single point with Berry-phase polarisation (36 atoms, 3×3×3 k-mesh, spin-polarised): 31 s on 4 vCPUs (AMD EPYC).", "PBEsol+U single point with Berry-phase polarisation, 4 runs (36 atoms, 3×3×3 k-mesh, spin-polarised): 23 to 26 s each on 16 vCPUs (AMD EPYC), summing to 99 s.", "Together these used 22 vCPU-hours."]}}